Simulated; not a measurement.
{"material": "YNiAl2", "space_group": "Cmcm (63)", "method": "Plane-wave PAW DFT in our DFT code, on a perfect, fully ordered crystal, which may really be disordered, or stable only at another pressure or temperature. The main method, r²SCAN, relaxed it at 0 K within its space group, and searched its primitive cell for a lower electronic or magnetic state. Its Fermi surface is in r²SCAN, PBEsol, LAK (the meta-GGA of Lebeda, Aschebrock and Kümmel), HSE06 and r²SCAN with spin–orbit coupling, all from that structure and any moments, with no further search. Spin–orbit coupling is left out unless it's named. The interpolated bands were cut into sheets at a row of energies, for a thermal mean at 295 K, and Chambers's formula was summed over the electrons' semiclassical orbits on them, without magnetic breakdown. Except in any section on phonons, the scattering isn't calculated. Every state is assumed to have either the same mean free path λ or the same relaxation time, whose size then cancels from the weak-field Hall coefficient.", "definitions": "The Hall tensor R is that of E = (R B) × J, and is negative for electrons. Its mean is a third of its trace. The Hall density is 1/|eR|, from that mean, and counts the carriers only for a single round pocket. ρλ is the resistivity times an equal path, and its mean is that of the mean conductivity. The Hall mobility is the size of the mean R over the mean resistivity, so in an anisotropic metal it mixes directions. It's left out where the anisotropy is extreme, or puts it above the mobility for every choice of axes. The ballistic conductance is per area of the named plane. x lies along a, y in the plane of a and b, and z at right angles to both.", "tests": "Our tests, as shares of a Hall tensor's largest component (or of 0.5e-10 m³/C, if that is more), for assumed scattering: in the main method, finer meshes and sheets moved about 4,000 metals' tensors at 0 K by a median 0.3%, about one in 100 by over 10%, and the worst by 56%. Our own sum over the triangles stands in for the orbits where the usual sheets failed, where ρλ differs over tenfold between directions, or where the tensors at 0 and 295 K lie very far apart. In PBEsol, VASP with BoltzTraP2 repeated 131 cells of up to 8 atoms within a median 2.5% for equal paths and 5% for equal times, though a tenth were over about 20% off, and the worst 73%. The finer settings moved the mean transverse magnetoresistance at 100 T nm by a median 0.3% of itself and up to 20%, where it's over 0.001%. HSE06's k-mesh is twice as coarse as the others', and neither it nor the phonons' meshes were tested.", "lab_check": "Our Hall coefficients missed their lab check, which was fixed beforehand for equal paths. In 15 nonmagnetic compounds at room temperature, two of them silicides and none an aluminide, the main method's differed from the measured ones by a median 59%, with one sign wrong, and 5 of 14 elements' signs were wrong too. For equal times the compounds' differed by 57%, with no sign wrong. With the phonons' own scattering they differed by 39%, with no sign wrong, in the 14 that gave a value. Most of the measurements are of films or were read off figures, and three doubtful ones were left out. Other studies of three of our worst misses, which we looked for only afterwards, differ from those used by up to tenfold and lie nearer to ours, so these figures may overstate our errors up to twofold.", "series": ["Crystals in Cmcm with 4 Al, 2 Ni and 2 X in the primitive cell: Hall coefficients", "Crystals in Cmcm with 2 Ni, 2 Y and 4 X in the primitive cell: Hall coefficients"], "doubts": ["Some of these results are doubtful; see the notes after them."], "with_the_phonons'_scattering": "Its phonons weren't calculated, so its stability is unchecked too.", "Hall_coefficient_at_295_K_for_assumed_scattering_1e-10_m3_C": {"r²SCAN": {"equal_mean_free_paths": {"field along a": -0.756, "field along b": 4.82, "field along c": 3.02, "mean": 2.36}, "equal_relaxation_times": {"field along a": 0.62, "field along b": 2.74, "field along c": 3.38, "mean": 2.25}}, "PBEsol": {"equal_mean_free_paths": {"field along a": -0.825, "field along b": 4.72, "field along c": 3.1, "mean": 2.33}, "equal_relaxation_times": {"field along a": -0.015, "field along b": 2.91, "field along c": 3.66, "mean": 2.19}}, "LAK": {"equal_mean_free_paths": {"field along a": -0.726, "field along b": 4.84, "field along c": 3.02, "mean": 2.38}, "equal_relaxation_times": {"field along a": 0.658, "field along b": 2.85, "field along c": 3.34, "mean": 2.28}}, "HSE06": {"equal_mean_free_paths": {"field along a": -0.663, "field along b": 4.91, "field along c": 2.99, "mean": 2.41}, "equal_relaxation_times": {"field along a": -0.057, "field along b": 3.06, "field along c": 3.29, "mean": 2.1}}, "r²SCAN with spin–orbit coupling": {"equal_mean_free_paths": {"field along a": -0.909, "field along b": 4.92, "field along c": 3.04, "mean": 2.35}, "equal_relaxation_times": {"field along a": 0.582, "field along b": 2.86, "field along c": 3.39, "mean": 2.28}}}, "its_mean_for_equal_paths": {"sign": "All 5 methods with a value have it positive, though they share that assumption.", "range_across_methods_1e-10_m3_C": 0.08, "as_percent_of_their_mean_size": 3.4}, "from_that_mean": {"r²SCAN": {"sign": "as of holes", "Hall_density_1e22_per_cm3": 2.64, "Hall_density_per_atom": 0.469, "Hall_mobility_for_each_nm_of_path_cm2_V_s": 1.34}, "PBEsol": {"sign": "as of holes", "Hall_density_1e22_per_cm3": 2.67, "Hall_density_per_atom": 0.474, "Hall_mobility_for_each_nm_of_path_cm2_V_s": 1.34}, "LAK": {"sign": "as of holes", "Hall_density_1e22_per_cm3": 2.63, "Hall_density_per_atom": 0.466, "Hall_mobility_for_each_nm_of_path_cm2_V_s": 1.35}, "HSE06": {"sign": "as of holes", "Hall_density_1e22_per_cm3": 2.59, "Hall_density_per_atom": 0.459, "Hall_mobility_for_each_nm_of_path_cm2_V_s": 1.37}, "r²SCAN with spin–orbit coupling": {"sign": "as of holes", "Hall_density_1e22_per_cm3": 2.66, "Hall_density_per_atom": 0.471, "Hall_mobility_for_each_nm_of_path_cm2_V_s": 1.33}}, "by_band_in_r²SCAN_for_equal_paths": {"about": "The bands near the Fermi level, upwards in energy, but for those with next to no part. Two that a screw axis sticks together on a face of the zone count as one.", "bands": [{"percent_of_the_conductivity": 25.5, "part_of_the_mean_Hall_coefficient_1e-10_m3_C": 1.9}, {"percent_of_the_conductivity": 74.5, "part_of_the_mean_Hall_coefficient_1e-10_m3_C": 0.459}]}, "magnetoresistance": {"about": "The rise of the resistivity in a field, in % and to no finer than 0.001, for equal paths. It depends only on the field times the path. A mean is over fields and currents along x, y and z. These values have no lab check.", "transverse_mean": {"r²SCAN": {"100 T nm": 0.83, "1000 T nm": 22.0}, "PBEsol": {"100 T nm": 0.92, "1000 T nm": 24.0}, "LAK": {"100 T nm": 0.79, "1000 T nm": 22.0}, "HSE06": {"100 T nm": 0.9, "1000 T nm": 22.0}, "r²SCAN with spin–orbit coupling": {"100 T nm": 1.2, "1000 T nm": 31.0}}, "longitudinal_mean": {"r²SCAN": {"100 T nm": 0.26, "1000 T nm": 6.9}, "PBEsol": {"100 T nm": 0.32, "1000 T nm": 7.5}, "LAK": {"100 T nm": 0.25, "1000 T nm": 6.7}, "HSE06": {"100 T nm": 0.32, "1000 T nm": 7.4}, "r²SCAN with spin–orbit coupling": {"100 T nm": 0.24, "1000 T nm": 6.7}}, "in_r²SCAN_at_100_T_nm": {"field along x": {"current along x": 0.12, "current along y": 0.64, "current along z": 1.3}, "field along y": {"current along x": 0.22, "current along y": 0.15, "current along z": 1.4}, "field along z": {"current along x": 0.42, "current along y": 1.0, "current along z": 0.51}}}, "Fermi_surface": {"r²SCAN": {"rho_lambda_1e-16_ohm_m2": {"along a": 12.1, "along b": 19.8, "along c": 26.8, "mean": 17.6}, "mean_speed_1e5_m_s": 5.56, "ballistic_conductance_1e15_S_m2": {"(001)": 0.301, "(100)": 0.523, "(010)": 0.346, "(110)": 0.517, "(101)": 0.485, "(011)": 0.359, "(111)": 0.484}}, "PBEsol": {"rho_lambda_1e-16_ohm_m2": {"along a": 12.2, "along b": 19.3, "along c": 26.1, "mean": 17.4}, "mean_speed_1e5_m_s": 5.11, "ballistic_conductance_1e15_S_m2": {"(001)": 0.305, "(100)": 0.523, "(010)": 0.358, "(110)": 0.519, "(101)": 0.488, "(011)": 0.367, "(111)": 0.488}}, "LAK": {"rho_lambda_1e-16_ohm_m2": {"along a": 12.2, "along b": 19.8, "along c": 26.9, "mean": 17.7}, "mean_speed_1e5_m_s": 5.68, "ballistic_conductance_1e15_S_m2": {"(001)": 0.3, "(100)": 0.523, "(010)": 0.345, "(110)": 0.516, "(101)": 0.483, "(011)": 0.359, "(111)": 0.482}}, "HSE06": {"rho_lambda_1e-16_ohm_m2": {"along a": 12.1, "along b": 19.5, "along c": 26.8, "mean": 17.5}, "mean_speed_1e5_m_s": 6.63, "ballistic_conductance_1e15_S_m2": {"(001)": 0.303, "(100)": 0.526, "(010)": 0.349, "(110)": 0.521, "(101)": 0.484, "(011)": 0.364, "(111)": 0.483}}, "r²SCAN with spin–orbit coupling": {"rho_lambda_1e-16_ohm_m2": {"along a": 12.1, "along b": 19.8, "along c": 27.6, "mean": 17.7}, "mean_speed_1e5_m_s": 5.53, "ballistic_conductance_1e15_S_m2": {"(001)": 0.292, "(100)": 0.523, "(010)": 0.346, "(110)": 0.517, "(101)": 0.484, "(011)": 0.354, "(111)": 0.483}}}, "at_0_K": {"Hall_coefficient_1e-10_m3_C": {"r²SCAN": {"equal_mean_free_paths": {"field along a": -0.892, "field along b": 4.83, "field along c": 3.07, "mean": 2.34}, "equal_relaxation_times": {"field along a": 0.875, "field along b": 2.64, "field along c": 3.39, "mean": 2.3}}}, "largest_change_of_a_component_with_finer_meshes_and_sheets_in_r²SCAN": {"equal_mean_free_paths": {"1e-10_m3_C": 0.006, "percent_of_the_largest_component": 0.1}, "equal_relaxation_times": {"1e-10_m3_C": 0.008, "percent_of_the_largest_component": 0.2}}}, "copper_calculated_likewise": {"Hall_coefficient_at_295_K_1e-10_m3_C": {"with_the_phonons'_scattering": {"r²SCAN": -0.399, "PBEsol": -0.389, "RPBE": -0.477}, "equal_mean_free_paths": {"r²SCAN": -0.357, "PBEsol": -0.358, "LAK": -0.35, "HSE06": -0.375}, "equal_relaxation_times": {"r²SCAN": -0.452, "PBEsol": -0.453, "LAK": -0.444, "HSE06": -0.472}}, "transverse_magnetoresistance_at_100_T_nm_percent": {"r²SCAN": 0.027, "PBEsol": 0.027, "LAK": 0.027, "HSE06": 0.028}}, "structure_in_r²SCAN": {"conventional_cell": {"lengths_A": [4.0297, 10.2898, 6.8429], "angles_deg": [90.0, 90.0, 90.0]}, "primitive_vectors_A": [[2.0148, -5.1449, 0.0], [2.0148, 5.1449, 0.0], [0.0, 0.0, 6.8429]], "fractional_sites": [["Y", 0.9406, 0.0594, 0.25], ["Y", 0.0594, 0.9406, 0.75], ["Ni", 0.2159, 0.7841, 0.25], ["Ni", 0.7841, 0.2159, 0.75], ["Al", 0.6617, 0.3383, 0.0556], ["Al", 0.3383, 0.6617, 0.5556], ["Al", 0.6617, 0.3383, 0.4444], ["Al", 0.3383, 0.6617, 0.9444]]}, "notes_on_the_results": {"doubts": ["In HSE06 the program warned of a possible lower state, with a gap or unpaired spins, though true metals can get that warning too. None was searched for.", "For a field along at least one axis, the Hall coefficient's sign depends on the scattering.", "In r²SCAN its ρλ differs 2.2-fold between directions, so a polycrystal's Hall coefficient can lie far from this mean."]}, "run_times": ["r²SCAN relaxation of the crystal, with a search for lower electronic states, in our DFT code (8 atoms): 155 s on 32 vCPUs (Intel Xeon).", "r²SCAN Fermi sheets at 295 K, with their orbits in a magnetic field, in our DFT code (8 atoms): 134 s on 16 vCPUs (Intel Xeon).", "r²SCAN Fermi sheets at 0 K, with their orbits in a magnetic field, in our DFT code, 2 runs (8 atoms): 40 to 81 s each on 16 vCPUs (AMD EPYC, Intel Xeon).", "PBEsol Fermi sheets at 295 K, with their orbits in a magnetic field, in our DFT code (8 atoms): 179 s on 16 vCPUs (Intel Xeon).", "LAK Fermi sheets at 295 K, with their orbits in a magnetic field, in our DFT code (8 atoms): 163 s on 16 vCPUs (Intel Xeon).", "HSE06 Fermi sheets at 295 K, with their orbits in a magnetic field, in our DFT code (8 atoms): 311 s on 16 vCPUs (Intel Xeon).", "r²SCAN with spin–orbit coupling Fermi sheets at 295 K, with their orbits in a magnetic field, in our DFT code (8 atoms): 406 s on 16 vCPUs (Intel Xeon)."]}